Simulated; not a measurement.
{"formula": "V6AuAs", "space_group": "Pm-3", "property": "altermagnetism and spin splitting", "method": {"name": "r²SCAN", "program": "dft", "known_error": "Its classing of a given order agreed with a second analysis for all 137 antiferromagnets in our tests, so it is as sure as the calculated order and structure."}, "notes": ["The values leave out spin–orbit coupling.", "The remaining notes are on the crystal's structure and ground state.", "r²SCAN can give a metal moments that are too large, or that the real one lacks, and can choose the wrong order."], "caution": "The crystal's structure or ground state is in some doubt; see the notes after the results.", "values": {"is_altermagnet": false, "largest_spin_moment_within_a_sphere_μB": 1.12}, "structure": {"cell": {"a": 4.834}, "sites": [["V", "6f", 0.2548, 0, 0.5], ["Au", "1a", 0, 0, 0], ["As", "1b", 0.5, 0.5, 0.5]], "relaxed_in": "r²SCAN", "starting_structure": "a calculated one from the Open Quantum Materials Database"}, "ground_state": {"method": "r²SCAN", "program": "dft", "energy_above_hull_meV_per_atom": 37, "magnetic_order": "antiferromagnetic"}, "notes_on_the_results": {"notes": ["In the calculated order, spins are opposed in all of the V–V pairs at 2.37 Å and in all at 2.46 Å. The real crystal's pattern can be another.", "It isn't an altermagnet, since an inversion takes one spin's atoms to the other's, which makes the two spins' bands the same at every k-point. None of the orders that were searched is one.", "The remaining notes are on the crystal's structure and ground state.", "In its magnetic order, a distortion strains the crystal by up to 0.7% and shifts atoms by up to 0.05 Å, which is averaged out in the structure that is given."]}}